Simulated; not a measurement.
{"formula": "Sr4PdGa", "space_group": "C2/c", "property": "relaxed structure and formation energy", "method": {"name": "r²SCAN", "program": "dft", "known_error": "On alloys and other crystals with few anions or none in our tests, it missed measured formation enthalpies by 0.05 eV per atom and volumes by 1.5% on average. Its competing phases and elements may have used any of our builds. Put on one zero, their energies agreed within 0.13 meV per atom in nine of ten, but about one magnetic run in fifty ended in another state."}, "notes": ["A learned potential took the relaxation's first steps, and DFT finished it. No distortion of lower symmetry was looked for, except any that an order of spins or orbitals brings, so the crystal may be unstable against one.", "The hull is built from a list of measured and predicted phases of these elements, in the same method. Most of those were relaxed by a learned potential and then loosely by DFT, which in a few left the potential's cell as it was.", "In our tests the cohesive energies of 22 transition metals missed by 0.4 eV per atom on average, and a compound carries its elements' errors in proportion.", "The states at the Fermi level are averaged over about 0.1 eV.", "A label such as Sr1 counts that element's sites, in the structure's order.", "The formation energy is relative to fcc Sr (ferromagnetic in r²SCAN, unlike the real metal; the moments lower that metal by about 8 meV per Sr atom), fcc Pd (ferromagnetic in r²SCAN, unlike the real metal; the moments lower that metal by about 10 meV per Pd atom) and α-Ga.", "Our list of phases has no other structure of this formula, so none was compared."], "caution": "Some of these results are doubtful; see the notes after them.", "values": {"formation_energy_eV_per_atom": -0.359, "energy_above_hull_meV_per_atom": 52, "cohesive_energy_eV_per_atom": 2.71, "band_gap_eV": 0.0, "states_at_fermi_level_per_eV_per_atom": 0.56, "unenhanced_sommerfeld_coefficient_mJ_per_K2_per_mol_of_atoms": 1.32, "density_g_per_cm3": 3.97, "volume_Å3_per_atom": 36.72, "magnetic_order": "ferromagnetic", "kind_of_order_is_decided_in_this_method": true, "net_moment_μB_per_formula_unit": 0.52, "dimensions_of_bonding": 3, "is_polar": false, "nearest_neighbours_Å": {"Sr–Pd": 3.15, "Sr–Ga": 3.32}, "neighbours": {"Sr1": "2 Pd at 3.31 and 3.38 Å, 2 Ga at 3.33 and 3.41 Å and 8 Sr at 3.74 to 4.31 Å", "Sr2": "2 Pd at 3.15 and 3.17 Å, 2 Ga at 3.32 and 3.45 Å and 8 Sr at 3.74 to 4.22 Å", "Pd": "8 Sr at 3.15 to 3.38 Å and 2 Pd at 3.60 Å", "Ga": "8 Sr at 3.32 to 3.45 Å"}, "lowest_mixture_of_other_formulas": [{"formula": "Sr7Pd3", "space_group": "Pnma", "share_of_atoms": 0.381, "formation_energy_eV_per_atom": -0.425, "structure_is_by_analogy": true}, {"formula": "Sr8Ga7", "space_group": "P2_13", "share_of_atoms": 0.357, "formation_energy_eV_per_atom": -0.481, "structure_is_from": "the Materials Project"}, {"formula": "Sr4Pd", "space_group": "I4/mmm", "share_of_atoms": 0.262, "formation_energy_eV_per_atom": -0.294, "structure_is_from": "OQMD"}], "energy_above_that_mixture_meV_per_atom": 52}, "structure": {"cell": {"a": 10.026, "b": 14.69, "c": 7.198, "beta": 123.77}, "sites": [["Sr", "8f", 0.124, 0.1786, 0.0904], ["Sr", "8f", 0.205, 0.4434, 0.2692], ["Pd", "4e", 0, 0.005, 0.25], ["Ga", "4e", 0, 0.6357, 0.25]], "relaxed_in": "r²SCAN", "before_relaxation": {"source": "a calculated one from the Alexandria database", "space_group": "C2/c", "cell": {"a": 10.061, "b": 14.724, "c": 7.178, "beta": 123.1}, "sites": [["Sr", "8f", 0.1234, 0.1771, 0.0888], ["Sr", "8f", 0.2048, 0.4418, 0.2709], ["Pd", "4e", 0, 0.0049, 0.25], ["Ga", "4e", 0, 0.636, 0.25]]}}, "notes_on_the_results": {"notes": ["DFT often gives a metal weak moments that the real one lacks, so this one's may not be real."]}, "run_times": {"relaxation_and_ground_state": ["The learned potential PET-MAD, first guess at the structure, which DFT may not use (12 atoms): 15 s on 4 vCPUs (AMD EPYC).", "r²SCAN single point, 2 runs (12 atoms): 24 s (80 k-points, light settings) and 47 s (24 k-points, spin-polarised) on 4 vCPUs (Intel Xeon).", "r²SCAN single point, 8 runs (spin-polarised, light settings): from 7 s (12 atoms, 80 k-points) to 3.0 min (24 atoms, 48 k-points) on 16 vCPUs, summing to 11 min.", "r²SCAN relaxation, 5 runs (12 atoms): from 15 s (90 k-points, 4 steps) to 76 s (224 k-points, spin-polarised, 2 steps) on 16 vCPUs (Intel Xeon), summing to 4.0 min.", "r²SCAN single point with band energies (12 atoms, 224 k-points, bands at 145 k-points, spin-polarised): 44 s on 16 vCPUs (AMD EPYC).", "Together these used 4.2 vCPU-hours."]}}